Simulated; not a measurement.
{"formula": "K2SrTh2Mo6O24", "space_group": "P-1", "property": "relaxed structure and formation energy", "method": {"name": "r²SCAN", "program": "our DFT code", "known_error": "On oxides and halides in our tests, it missed measured formation enthalpies by 0.07 eV per atom and volumes by 1% on average. Its competing phases and elements may have used any of our builds. Put on one zero, their energies agreed within 0.13 meV per atom in nine of ten, but about one magnetic run in fifty ended in another state."}, "notes": ["The values with spin–orbit coupling rest on a further run, with no atom moved. All the others leave it out. In our tests on ThN and ThTe, the coupling raised the formation energy by 0.01 eV per atom in our DFT code, but by 0.06 and 0.03 in VASP.", "The hull is built from a list of measured and predicted phases of these elements, in the same method. Most of those were relaxed by a learned potential and then loosely by DFT, which in a few left the potential's cell as it was.", "In our tests the cohesive energies of 22 transition metals missed by 0.4 eV per atom on average, and a compound carries its elements' errors in proportion.", "In our tests the cohesive energies of Th to Cm missed by up to 1 eV per atom.", "A label such as K1 counts that element's sites, in the structure's order.", "Our list of phases has no other structure of this formula, so none was compared.", "Thorium has no stable isotope, so this crystal is radioactive.", "The gap in r²SCAN is typically 20 to 30% too narrow, by our tests."], "values": {"formation_energy_eV_per_atom": -2.618, "energy_above_hull_meV_per_atom": 27, "cohesive_energy_eV_per_atom": 5.97, "band_gap_eV": 2.97, "gap_is_direct": false, "least_direct_gap_eV": 2.99, "density_g_per_cm3": 5.28, "volume_Å3_per_atom": 14.28, "magnetic_order": "none", "formation_energy_with_spin_orbit_eV_per_atom": -2.618, "band_gap_with_spin_orbit_eV": 2.96, "least_direct_gap_with_spin_orbit_eV": 2.98, "dimensions_of_bonding": 3, "is_polar": false, "nearest_neighbours_Å": {"Mo–O": 1.72, "Th–O": 2.27, "Sr–O": 2.49, "K–O": 2.61}, "neighbours": {"K1": "8 O (7 at 2.62 to 3.02 and 1 at 3.52 Å) and 2 Mo at 3.52 and 3.53 Å [2 more O at 3.68 to 3.75 Å]", "K2": "11 O (8 at 2.61 to 3.09 and 3 at 3.48 to 3.54 Å) and 1 Mo at 3.38 Å [2 more O at 3.88 Å]", "Sr": "8 O at 2.49 to 2.81 Å", "Th1 and Th2": "8 O at 2.27 to 2.53 Å", "Mo1 and Mo2": "6 O at 1.72 to 2.34 Å [MoO₆ octahedron, uneven bonds, angles 72 to 106°]", "Mo3 and Mo4": "6 O (5 at 1.73 to 2.10 and 1 at 2.40 to 2.43 Å) [MoO₆ octahedron, uneven bonds, angles 73 to 107°]", "Mo5 and Mo6": "6 O (4 at 1.73 to 1.93 and 2 at 2.19 to 2.36 Å) [MoO₆ octahedron, uneven bonds, angles 71 to 106°]", "O1": "1 Mo at 1.82 Å, 1 Th at 2.46 Å, 1 Sr at 2.66 Å and 2 K at 3.48 and 3.52 Å", "O2, O3, O6, O8, O12 and O23": "1 Mo at 1.77 to 1.86 Å, 1 Th at 2.27 to 2.52 Å and 1 K at 2.75 to 2.94 Å", "O4 and O13": "2 Mo (1 at 1.82 to 1.86 and 1 at 2.21 to 2.43 Å) and 1 Th at 2.45 to 2.46 Å", "O5": "1 Mo at 1.72 Å, 1 Sr at 2.81 Å and 2 K at 3.02 and 3.53 Å", "O7": "1 Mo at 1.80 Å, 1 Th at 2.38 Å and 1 K at 2.62 Å", "O9, O18 and O24": "1 Mo at 1.73 to 1.74 Å, 1 Sr at 2.51 to 2.67 Å and 1 K at 2.71 to 2.90 Å", "O10": "3 Mo (1 at 1.92, 1 at 2.19 and 1 at 2.34 Å) and 1 K at 2.61 Å", "O11": "1 Mo at 1.84 Å, 1 Th at 2.32 Å and 1 Sr at 2.63 Å", "O14 and O21": "2 Mo (1 at 1.93 to 1.95 and 1 at 2.20 to 2.26 Å), 1 Th at 2.34 to 2.35 Å and 1 K at 3.08 to 3.09 Å", "O15": "1 Mo at 1.74 Å and 1 Th at 2.53 Å", "O16": "2 Mo at 1.83 and 2.14 Å (106° apart) and 1 Sr at 2.51 Å", "O17": "3 Mo (1 at 1.91, 1 at 2.08 and 1 at 2.40 Å, the nearest two 104° apart)", "O19": "3 Mo (1 at 1.88, 1 at 2.13 and 1 at 2.36 Å)", "O20": "1 Mo at 1.90 Å, 2 Th at 2.46 and 2.49 Å and 1 K at 2.68 Å", "O22": "2 Mo at 1.89 and 2.10 Å (104° apart) and 1 Sr at 2.49 Å"}, "shortest_distances_of_other_pairs_Å": {"Mo–Mo": 3.15, "Th–Mo": 3.52, "Sr–Mo": 3.59, "K–Th": 3.86}, "lowest_mixture_of_other_formulas": [{"formula": "K2ThMo3O12", "space_group": "C2/c", "share_of_atoms": 0.514, "formation_energy_eV_per_atom": -2.568, "structure_is_from": "the Materials Project"}, {"formula": "ThMo2O8", "space_group": "Pbca", "share_of_atoms": 0.314, "formation_energy_eV_per_atom": -2.703, "structure_is_from": "the Materials Project"}, {"formula": "SrMoO4", "space_group": "I4_1/a", "share_of_atoms": 0.171, "formation_energy_eV_per_atom": -2.772, "structure_is_from": "the Materials Project"}], "energy_above_that_mixture_meV_per_atom": 27}, "measured": ["Measured at an unlisted temperature: a = 8.020 Å, b = 8.447 Å, c = 16.030 Å, α = 101.55°, β = 102.89° and γ = 97.39° (Xiao et al., CrystEngComm, 2015; COD 7223243). The relaxed volume is 2.0% smaller. In the measured cell, the relaxed fractional coordinates put every atom within 0.24 Å of its measured place.", "Measured: volume 14.57 Å³/atom (293 K, diffraction)."], "structure": {"cell": {"a": 7.996, "b": 8.303, "c": 16.005, "alpha": 101.59, "beta": 103.01, "gamma": 96.64}, "sites": [["K", "2i", 0.1439, -0.007, 0.1596], ["K", "2i", 0.2, 0.2216, 0.4398], ["Sr", "2i", 0.3372, 0.8695, 0.8404], ["Th", "2i", 0.0539, 0.4993, 0.1601], ["Th", "2i", 0.3112, 0.8084, 0.5023], ["Mo", "2i", 0.0879, 0.5512, 0.6482], ["Mo", "2i", 0.1433, 0.1743, 0.6678], ["Mo", "2i", 0.2264, 0.2517, 0.9972], ["Mo", "2i", 0.3903, 0.6666, 0.0202], ["Mo", "2i", 0.4595, 0.8685, 0.3154], ["Mo", "2i", 0.4804, 0.5081, 0.6619], ["O", "2i", 0.0401, 0.6737, 0.7456], ["O", "2i", 0.0521, 0.3238, 0.9221], ["O", "2i", 0.0544, 0.8843, 0.4182], ["O", "2i", 0.087, 0.3666, 0.73], ["O", "2i", 0.126, 0.043, 0.7372], ["O", "2i", 0.1253, 0.5495, 0.414], ["O", "2i", 0.1248, 0.2471, 0.0862], ["O", "2i", 0.133, 0.7085, 0.5917], ["O", "2i", 0.1895, 0.0458, 0.9379], ["O", "2i", 0.2111, 0.3866, 0.5985], ["O", "2i", 0.2136, 0.6574, 0.9222], ["O", "2i", 0.2486, 0.7633, 0.2547], ["O", "2i", 0.2716, 0.5417, 0.0759], ["O", "2i", 0.276, 0.052, 0.5964], ["O", "2i", 0.317, 0.4368, 0.2618], ["O", "2i", 0.3497, 0.6153, 0.728], ["O", "2i", 0.3845, 0.3875, 0.9398], ["O", "2i", 0.4116, 0.868, 0.0818], ["O", "2i", 0.4083, 0.2877, 0.7271], ["O", "2i", 0.4119, 0.9983, 0.417], ["O", "2i", 0.4699, 0.6921, 0.4062], ["O", "2i", 0.4576, 0.2589, 0.0613], ["O", "2i", 0.4837, 0.6369, 0.5858], ["O", "2i", 0.4957, 0.0297, 0.2643]], "relaxed_in": "r²SCAN", "before_relaxation": {"source": "a measured one from the Crystallography Open Database", "space_group": "P-1", "cell": {"a": 8.02, "b": 8.447, "c": 16.03, "alpha": 101.55, "beta": 102.89, "gamma": 97.39}, "sites": [["K", "2i", 0.1465, 0.0025, 0.1598], ["K", "2i", 0.1924, 0.2128, 0.4337], ["Sr", "2i", 0.3335, 0.8842, 0.8392], ["Th", "2i", 0.0747, 0.5052, 0.1641], ["Th", "2i", 0.3073, 0.8043, 0.5039], ["Mo", "2i", 0.0876, 0.5542, 0.6527], ["Mo", "2i", 0.1409, 0.1782, 0.6643], ["Mo", "2i", 0.2223, 0.2662, 0.9955], ["Mo", "2i", 0.3843, 0.6676, 0.0105], ["Mo", "2i", 0.4629, 0.8723, 0.319], ["Mo", "2i", 0.47, 0.4993, 0.6566], ["O", "2i", 0.027, 0.673, 0.7426], ["O", "2i", 0.044, 0.322, 0.9222], ["O", "2i", 0.057, 0.875, 0.4256], ["O", "2i", 0.085, 0.37, 0.7282], ["O", "2i", 0.102, 0.051, 0.7343], ["O", "2i", 0.119, 0.556, 0.415], ["O", "2i", 0.129, 0.245, 0.0872], ["O", "2i", 0.139, 0.709, 0.5968], ["O", "2i", 0.195, 0.063, 0.9419], ["O", "2i", 0.206, 0.378, 0.5971], ["O", "2i", 0.208, 0.645, 0.9153], ["O", "2i", 0.252, 0.761, 0.2552], ["O", "2i", 0.278, 0.537, 0.0736], ["O", "2i", 0.28, 0.058, 0.5978], ["O", "2i", 0.336, 0.445, 0.2598], ["O", "2i", 0.342, 0.604, 0.7301], ["O", "2i", 0.388, 0.387, 0.9365], ["O", "2i", 0.401, 0.871, 0.0755], ["O", "2i", 0.405, 0.288, 0.7278], ["O", "2i", 0.407, 0.995, 0.4187], ["O", "2i", 0.465, 0.696, 0.4059], ["O", "2i", 0.467, 0.287, 0.0675], ["O", "2i", 0.485, 0.633, 0.5861], ["O", "2i", 0.487, 0.029, 0.2638]]}}, "notes_on_the_results": {"notes": ["DFT reaches this structure both by itself and after a learned potential has taken the relaxation's first steps. No distortion of lower symmetry was looked for, except any that an order of spins or orbitals brings, so the crystal may be unstable against one.", "Through its 8 O, Sr shares edges with 1 Th and 2 Mo, and corners with 6 Mo. Through its 8 O, Th1 shares edges with 1 Sr and 2 Mo, and corners with 6 Mo. Through its 8 O, Th2 shares edges with 1 Th and 2 Mo, and corners with 6 Mo. Through its 6 O, each Mo shares edges with 0 to 1 Sr, 0 to 2 Th and 2 to 3 Mo, and corners with 0 to 2 Sr and 1 to 3 Th. That count leaves out K.", "The formation energy is relative to bcc K, fcc Sr (ferromagnetic in r²SCAN, unlike the real metal; the moments lower that metal by about 8 meV per Sr atom), fcc Th, bcc Mo and O₂ molecules.", "The relaxed crystal is itself among the listed phases, one from the Materials Project, and the Materials Project or the COD lists a sample in its space group.", "No moments survive from a start with parallel spins.", "The band gap is indirect, from the zone-boundary point k = (0.5, −0.5, 0) to the zone-boundary point k = (0, 0.5, −0.5). The least direct gap lies at the zone-boundary point k = (0, 0.5, −0.5). Here k is in the reciprocal axes of the conventional cell."]}, "run_times": {"relaxation_and_ground_state": ["The learned potential PET-MAD, first guess at the structure, which DFT may not use (70 atoms): 28 s on 4 vCPUs (AMD EPYC).", "Our DFT code, r²SCAN single point, 2 runs (70 atoms, 12 k-points, spin-polarised): 92 s to 3.7 min each on 4 vCPUs (Intel Xeon).", "Our DFT code, r²SCAN single point, 2 runs (70 atoms): 11 s (9 k-points) and 49 s (50 k-points) on 16 vCPUs (AMD EPYC).", "Our DFT code, r²SCAN relaxation (70 atoms, 12 k-points, 9 steps): 37 s on 16 vCPUs (AMD EPYC 9R45).", "Our DFT code, r²SCAN relaxation (70 atoms, 9 k-points, 8 steps): 90 s on 4 vCPUs (Intel Xeon 6975P-C).", "Our DFT code, r²SCAN single point with band energies, 2 runs (70 atoms, 12 k-points): 48 s (bands at 30 k-points) and 76 s (bands at 61 k-points) on 16 vCPUs (AMD EPYC).", "Our DFT code, r²SCAN+SOC single point with band energies (70 atoms, 9 k-points, bands at 12 k-points): 77 s on 16 vCPUs (AMD EPYC).", "Together these used 1.8 vCPU-hours."]}}